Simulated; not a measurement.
{"series": "AlN with n Ca on cation sites and n Zr on cation sites, in a cell of 48 formula units, as a film at -2% strain", "what_changes": "the number n", "about": "These values are gathered from the members' own records, and the series may have further members that aren't given here. A pair of members is compared in the methods that have both. The methods disagree on it if two put it in opposite orders, each by more than any stated margin, and it's otherwise too close to tell if one is within that margin. Signs are counted likewise. A percentage is null where the mean size is within the margin. Agreement between methods doesn't show that they're right.", "quantities": [{"quantity": "the wurtzite phase's gap, in eV", "methods_and_checks": ["DFT, from structures that the learned potential PET-MAD proposed. Each semilocal functional has its own relaxations, and any other method is a single point on those of r²SCAN+rVV10. A film is a bulk cell, strained from its own composition's stress-free wurtzite phase. The gap counts a defect's level. The nearest checks against measurements follow. The HSE06 gap, against AlScN, AlBN, AlYN and ZnMgO films: 12% off on 13 values (mark 10%); the changes are 39% off; 7 of 8 go the right way. This missed our marks."], "members": [{"member": "n = 0 (Al48N48)", "r²SCAN+rVV10": 5.27, "r²SCAN": 5.27, "PBEsol": 4.45, "LDA": 4.77, "HSE06": 6.02, "G₀W₀@r²SCAN": 6.83}, {"member": "n = 4 (Al40Ca4Zr4N48)", "r²SCAN+rVV10": 2.63, "r²SCAN": 2.64, "PBEsol": 2.25, "LDA": 2.24, "HSE06": 3.44}, {"member": "n = 8 (Al32Ca8Zr8N48)", "r²SCAN+rVV10": 1.95, "r²SCAN": 1.96, "PBEsol": 1.62, "LDA": 1.58, "HSE06": 2.7}], "agreement": {"margin": 0.03, "all methods": {"on_each_member's_sign": {"agree": 3, "disagree": 0}, "on_each_pair's_order": {"agree": 3, "disagree": 0}}, "r²SCAN against r²SCAN+rVV10": {"on_each_member's_sign": {"agree": 3, "disagree": 0}, "on_each_pair's_order": {"agree": 3, "disagree": 0}, "mean_difference": 0.00667, "mean_absolute_difference_as_percent_of_the_mean_size": 0.2, "mean_absolute_difference_in_changes_between_members_as_percent_of_their_mean_size": 0.3}, "PBEsol against r²SCAN+rVV10": {"on_each_member's_sign": {"agree": 3, "disagree": 0}, "on_each_pair's_order": {"agree": 3, "disagree": 0}, "mean_difference": -0.51, "mean_absolute_difference_as_percent_of_the_mean_size": 15.5, "mean_absolute_difference_in_changes_between_members_as_percent_of_their_mean_size": 14.8}, "LDA against r²SCAN+rVV10": {"on_each_member's_sign": {"agree": 3, "disagree": 0}, "on_each_pair's_order": {"agree": 3, "disagree": 0}, "mean_difference": -0.42, "mean_absolute_difference_as_percent_of_the_mean_size": 12.8, "mean_absolute_difference_in_changes_between_members_as_percent_of_their_mean_size": 3.9}, "HSE06 against r²SCAN+rVV10": {"on_each_member's_sign": {"agree": 3, "disagree": 0}, "on_each_pair's_order": {"agree": 3, "disagree": 0}, "mean_difference": 0.77, "mean_absolute_difference_as_percent_of_the_mean_size": 23.5, "mean_absolute_difference_in_changes_between_members_as_percent_of_their_mean_size": 1.8}}}, {"quantity": "the barrier to uniform reversal by the layered hexagonal structure, in meV per formula unit", "methods_and_checks": ["DFT, from structures that the learned potential PET-MAD proposed. Each semilocal functional has its own relaxations, and any other method is a single point on those of r²SCAN+rVV10. A film is a bulk cell, strained from its own composition's stress-free wurtzite phase. A barrier is its top over the starting state, so it leaves out the larger climb from any lower structure on the way. Barriers have no measured values. The nearest checks against measurements follow, for r²SCAN+rVV10. The steepest slope of a uniform reversal's energy against its polarisation, in stress-free cells, against alloy films' coercive fields: 4.0 times as large on 9 values (mark 50%). This missed our marks. In clamped AlScN it's 6 times. Films switch by nuclei and moving walls. That slope's relative changes, against those of coercive fields: the changes are 39% off; 12 of 14 go the right way. This met our marks."], "members": [{"member": "n = 0 (Al48N48)", "r²SCAN+rVV10": 609.6, "r²SCAN": 611.4, "PBEsol": 567.5, "LDA": 583.8, "HSE06": 603.5, "RPA@r²SCAN": 605.1}, {"member": "n = 4 (Al40Ca4Zr4N48)", "r²SCAN+rVV10": 507.7, "r²SCAN": 508.1, "PBEsol": 465.0, "LDA": 474.8, "HSE06": 500.2}, {"member": "n = 8 (Al32Ca8Zr8N48)", "r²SCAN+rVV10": 425.6, "r²SCAN": 429.5, "PBEsol": 383.9, "LDA": 386.2, "HSE06": 421.7}], "agreement": {"margin": 2.0, "all methods": {"on_each_member's_sign": {"agree": 3, "disagree": 0}, "on_each_pair's_order": {"agree": 3, "disagree": 0}}, "r²SCAN against r²SCAN+rVV10": {"on_each_member's_sign": {"agree": 3, "disagree": 0}, "on_each_pair's_order": {"agree": 3, "disagree": 0}, "mean_difference": 2.03, "mean_absolute_difference_as_percent_of_the_mean_size": 0.4, "mean_absolute_difference_in_changes_between_members_as_percent_of_their_mean_size": 1.9}, "PBEsol against r²SCAN+rVV10": {"on_each_member's_sign": {"agree": 3, "disagree": 0}, "on_each_pair's_order": {"agree": 3, "disagree": 0}, "mean_difference": -42.2, "mean_absolute_difference_as_percent_of_the_mean_size": 8.2, "mean_absolute_difference_in_changes_between_members_as_percent_of_their_mean_size": 0.5}, "LDA against r²SCAN+rVV10": {"on_each_member's_sign": {"agree": 3, "disagree": 0}, "on_each_pair's_order": {"agree": 3, "disagree": 0}, "mean_difference": -32.7, "mean_absolute_difference_as_percent_of_the_mean_size": 6.4, "mean_absolute_difference_in_changes_between_members_as_percent_of_their_mean_size": 7.4}, "HSE06 against r²SCAN+rVV10": {"on_each_member's_sign": {"agree": 3, "disagree": 0}, "on_each_pair's_order": {"agree": 3, "disagree": 0}, "mean_difference": -5.83, "mean_absolute_difference_as_percent_of_the_mean_size": 1.1, "mean_absolute_difference_in_changes_between_members_as_percent_of_their_mean_size": 2.0}}}, {"quantity": "the barrier on the lowest free path found, in meV per formula unit", "methods_and_checks": ["DFT, from structures that the learned potential PET-MAD proposed. Each semilocal functional has its own relaxations, and any other method is a single point on those of r²SCAN+rVV10. A film is a bulk cell, strained from its own composition's stress-free wurtzite phase. A barrier is its top over the starting state, so it leaves out the larger climb from any lower structure on the way. On a free path the rows of atoms needn't reverse in step, so its barrier depends on the cell's size. The main method is r²SCAN+rVV10. The other methods have only the saddle that is highest in the main one. Barriers have no measured values. The nearest checks against measurements follow, for r²SCAN+rVV10. The steepest slope of a uniform reversal's energy against its polarisation, in stress-free cells, against alloy films' coercive fields: 4.0 times as large on 9 values (mark 50%). This missed our marks. In clamped AlScN it's 6 times. Films switch by nuclei and moving walls. That slope's relative changes, against those of coercive fields: the changes are 39% off; 12 of 14 go the right way. This met our marks."], "members": [{"member": "n = 0 (Al48N48)", "r²SCAN+rVV10": 106.1, "r²SCAN": 101.7, "PBEsol": 104.1, "LDA": 108.2, "HSE06": 102.7}, {"member": "n = 4 (Al40Ca4Zr4N48)", "r²SCAN+rVV10": 79.9, "r²SCAN": 76.3, "PBEsol": 76.3, "LDA": 79.8, "HSE06": 75.2}, {"member": "n = 8 (Al32Ca8Zr8N48)", "r²SCAN+rVV10": 37.6, "r²SCAN": 36.8, "PBEsol": 35.8, "LDA": 36.9, "HSE06": 34.4}], "agreement": {"margin": 2.0, "all methods": {"on_each_member's_sign": {"agree": 3, "disagree": 0}, "on_each_pair's_order": {"agree": 3, "disagree": 0}}, "r²SCAN against r²SCAN+rVV10": {"on_each_member's_sign": {"agree": 3, "disagree": 0}, "on_each_pair's_order": {"agree": 3, "disagree": 0}, "mean_difference": -2.93, "mean_absolute_difference_as_percent_of_the_mean_size": 3.9, "mean_absolute_difference_in_changes_between_members_as_percent_of_their_mean_size": 5.3}, "PBEsol against r²SCAN+rVV10": {"on_each_member's_sign": {"agree": 3, "disagree": 0}, "on_each_pair's_order": {"agree": 3, "disagree": 0}, "mean_difference": -2.47, "mean_absolute_difference_as_percent_of_the_mean_size": 3.3, "mean_absolute_difference_in_changes_between_members_as_percent_of_their_mean_size": 2.6}, "LDA against r²SCAN+rVV10": {"on_each_member's_sign": {"agree": 3, "disagree": 0}, "on_each_pair's_order": {"agree": 3, "disagree": 0}, "mean_difference": 0.433, "mean_absolute_difference_as_percent_of_the_mean_size": 1.3, "mean_absolute_difference_in_changes_between_members_as_percent_of_their_mean_size": 4.1}, "HSE06 against r²SCAN+rVV10": {"on_each_member's_sign": {"agree": 3, "disagree": 0}, "on_each_pair's_order": {"agree": 3, "disagree": 0}, "mean_difference": -3.77, "mean_absolute_difference_as_percent_of_the_mean_size": 5.1, "mean_absolute_difference_in_changes_between_members_as_percent_of_their_mean_size": 2.2}}}, {"quantity": "the polarisation that reverses by the layered hexagonal structure, in μC/cm²", "methods_and_checks": ["DFT, from structures that the learned potential PET-MAD proposed. Each semilocal functional has its own relaxations, and any other method is a single point on those of r²SCAN+rVV10. A film is a bulk cell, strained from its own composition's stress-free wurtzite phase. The nearest checks against measurements follow, for r²SCAN+rVV10. The polarisation, against the remanent one of AlScN, AlBN, AlYN, AlGdN, GaScN and ZnMgO films: 7% off on 15 values (mark 10%); the changes are 37% off; 6 of 6 go the right way. This met our marks."], "members": [{"member": "n = 0 (Al48N48)", "r²SCAN+rVV10": 144.7, "r²SCAN": 144.4, "PBEsol": 143.8, "LDA": 146.3}, {"member": "n = 4 (Al40Ca4Zr4N48)", "r²SCAN+rVV10": 133.0, "r²SCAN": 132.7, "PBEsol": 132.2, "LDA": 134.2}, {"member": "n = 8 (Al32Ca8Zr8N48)", "r²SCAN+rVV10": 122.6, "r²SCAN": 122.4, "PBEsol": 121.9, "LDA": 123.3}], "agreement": {"margin": 0.3, "all methods": {"on_each_member's_sign": {"agree": 3, "disagree": 0}, "on_each_pair's_order": {"agree": 3, "disagree": 0}}, "r²SCAN against r²SCAN+rVV10": {"on_each_member's_sign": {"agree": 3, "disagree": 0}, "on_each_pair's_order": {"agree": 3, "disagree": 0}, "mean_difference": -0.267, "mean_absolute_difference_as_percent_of_the_mean_size": 0.2, "mean_absolute_difference_in_changes_between_members_as_percent_of_their_mean_size": 0.5}, "PBEsol against r²SCAN+rVV10": {"on_each_member's_sign": {"agree": 3, "disagree": 0}, "on_each_pair's_order": {"agree": 3, "disagree": 0}, "mean_difference": -0.8, "mean_absolute_difference_as_percent_of_the_mean_size": 0.6, "mean_absolute_difference_in_changes_between_members_as_percent_of_their_mean_size": 0.9}, "LDA against r²SCAN+rVV10": {"on_each_member's_sign": {"agree": 3, "disagree": 0}, "on_each_pair's_order": {"agree": 3, "disagree": 0}, "mean_difference": 1.17, "mean_absolute_difference_as_percent_of_the_mean_size": 0.9, "mean_absolute_difference_in_changes_between_members_as_percent_of_their_mean_size": 4.1}}}]}